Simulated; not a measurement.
{"formula": "Rb2Ac2USe6", "space_group": "C2/m", "property": "relaxed structure and formation energy", "method": {"name": "r²SCAN+rVV10", "program": "dft", "known_error": "On compounds of Pa to Cm in our tests, with or without rVV10, it missed over 50 measured formation enthalpies by 0.07 to 0.08 eV per atom and 147 volumes by 2.2% on average."}, "notes": ["A learned potential took the relaxation's first steps, and DFT finished it. No distortion of lower symmetry was looked for, except any that an order of spins or orbitals brings, so the crystal may be unstable against one.", "The values with spin–orbit coupling rest on a further run, with no atom moved and the spins started along c. All the others leave it out. With Pa to Cm we haven't tested the coupling's effect on the formation energy against measurement, and it can differ much between functionals and between programs.", "The hull is built from a list of measured and predicted phases of these elements, in the same method. Most of those were relaxed by a learned potential and then loosely by DFT, which in a few left the potential's cell as it was.", "In our tests the cohesive energies of Th to Cm missed by up to 1 eV per atom.", "A label such as Se1 counts that element's sites, in the structure's order.", "The formation energy is relative to bcc Rb, fcc Ac, α-U and trigonal Se.", "Our list of phases has no other structure of this formula, so none was compared.", "A partly filled 5f shell has several states in r²SCAN, and a calculation can end in one that is up to 0.1 eV per atom above the lowest, with another gap and another ranking of the magnetic orders.", "The moments on uranium are the spins alone, without the orbital moment, which opposes the spin and is usually as large or larger. The real moments on uranium, and their order, may be quite different, or they may vanish.", "Actinium and uranium have no stable isotopes, so this crystal is radioactive.", "Its gap is called direct or indirect in the zone of the magnetic cell, which is twice as large as the crystal's primitive cell and folds its bands. r²SCAN puts the filled 5f levels of uranium too high and the empty ones too low, so the real gap may be much wider than r²SCAN's.", "With spin–orbit coupling a gap in r²SCAN+rVV10 is usually too narrow, so it needn't be nearer the real one than the gap without.", "r²SCAN+rVV10 can choose the wrong magnetic order, or give one to a crystal that really has none."], "caution": "Some of these results are doubtful; see the notes after them.", "structure": {"cell": {"a": 7.755, "b": 13.273, "c": 8.37, "beta": 108.23}, "sites": [["Rb", "4g", 0, 0.1714, 0], ["Ac", "4h", 0, 0.3343, 0.5], ["U", "2c", 0, 0, 0.5], ["Se", "4i", 0.2373, 0, 0.2998], ["Se", "8j", 0.2231, 0.1566, 0.7009]], "relaxed_in": "r²SCAN+rVV10", "before_relaxation": {"source": "a calculated one from the Alexandria database", "space_group": "C2/m", "cell": {"a": 7.815, "b": 13.314, "c": 8.549, "beta": 107.73}, "sites": [["Rb", "4g", 0, 0.1701, 0], ["Ac", "4h", 0, 0.3342, 0.5], ["U", "2c", 0, 0, 0.5], ["Se", "4i", 0.2389, 0, 0.3045], ["Se", "8j", 0.2206, 0.1562, 0.696]]}}, "values": {"formation_energy_eV_per_atom": -1.904, "energy_above_hull_meV_per_atom": 60, "cohesive_energy_eV_per_atom": 4.77, "band_gap_eV": 0.97, "gap_is_direct": true, "least_direct_gap_eV": 0.97, "density_g_per_cm3": 5.43, "volume_Å3_per_atom": 37.2, "magnetic_order": "antiferromagnetic", "kind_of_order_is_decided_in_this_method": false, "net_moment_μB_per_formula_unit": 0.0, "formation_energy_with_spin_orbit_eV_per_atom": -1.904, "band_gap_with_spin_orbit_eV": 0.82, "dimensions_of_bonding": 3, "is_polar": false, "nearest_neighbours_Å": {"U–Se": 2.85, "Ac–Se": 3.09, "Rb–Se": 3.46}, "neighbours": {"Rb": "6 Se (2 at 3.46, 2 at 3.47 and 2 at 3.57 Å) [RbSe₆ octahedron, angles 73 to 102°]", "Ac": "6 Se (2 at 3.09, 2 at 3.11 and 2 at 3.12 Å) [AcSe₆ octahedron, angles 79 to 97°]", "U": "6 Se (2 at 2.85 and 4 at 2.88 Å) [USe₆ octahedron]", "Se1": "1 U at 2.85 Å, 2 Ac at 3.11 Å and 2 Rb at 3.46 Å", "Se2": "1 U at 2.88 Å, 2 Ac at 3.09 and 3.12 Å and 2 Rb at 3.47 and 3.57 Å"}, "lowest_mixture_of_other_formulas": [{"formula": "RbAcSe2", "space_group": "R-3m", "share_of_atoms": 0.364, "formation_energy_eV_per_atom": -2.092, "structure_is_by_analogy": true}, {"formula": "Ac2USe5", "space_group": "Pnma", "share_of_atoms": 0.364, "formation_energy_eV_per_atom": -2.131, "structure_is_by_analogy": true}, {"formula": "Rb2USe3", "space_group": "C2/m", "share_of_atoms": 0.273, "formation_energy_eV_per_atom": -1.571, "structure_is_by_analogy": true}], "energy_above_that_mixture_meV_per_atom": 60}, "notes_on_the_results": {"notes": ["Through its 6 Se, Ac shares edges with 3 Ac and 3 U. Through its 6 Se, U shares edges with 6 Ac. That count leaves out Rb.", "The magnetic order is undecided, since the orders that were compared may have ended in different structures or states.", "In its magnetic order, a distortion strains the crystal by up to 0.2%, which is averaged out in the structure that is given.", "Its band edges weren't searched for again with spin–orbit coupling, so its gap with that may be too wide."]}, "run_times": {"relaxation_and_ground_state": ["The learned potential PET-OMat, first guess at the structure, which DFT may not use (11 atoms): 8 s on 4 vCPUs (AMD EPYC).", "r²SCAN+rVV10 single point, 6 runs (11 atoms): from 41 s (30 k-points, light settings) to 3.1 min (3×3×3 k-mesh, spin-polarised) on 4 vCPUs (Intel Xeon), summing to 11 min.", "r²SCAN+rVV10 single point, 8 runs (spin-polarised): from 23 s (22 atoms, 21 k-points, light settings) to 1.8 min (22 atoms, 18 k-points, light settings) on 16 vCPUs, summing to 8.8 min.", "r²SCAN+rVV10 relaxation, 4 runs (spin-polarised): from 2.2 min (11 atoms, 100 k-points, 2 steps) to 13 min (22 atoms, 64 k-points, 2 steps) on 16 vCPUs (Intel Xeon), summing to 24 min.", "r²SCAN+rVV10 relaxation (22 atoms, 24 k-points, spin-polarised, 8 steps): 27 min on 32 vCPUs (Intel Xeon).", "r²SCAN+rVV10 relaxation, with its SCF unconverged (22 atoms, 24 k-points, spin-polarised): 8.8 min on 16 vCPUs (Intel Xeon).", "r²SCAN+rVV10 single point with band energies, 2 runs (22 atoms, 64 k-points, spin-polarised): 17 min (bands at 24 k-points) and 24 min (bands at 116 k-points) on 32 vCPUs (Intel Xeon).", "r²SCAN+rVV10 single point with band energies (22 atoms, 18 k-points, bands at 13 k-points, spin-polarised): 4.9 min on 16 vCPUs (AMD EPYC).", "r²SCAN+rVV10+SOC single point with band energies (22 atoms, 18 k-points, bands at 13 k-points): 38 min on 32 vCPUs (Intel Xeon).", "Together these used 69 vCPU-hours."]}}